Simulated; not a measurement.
{"formula": "Ti5WZn4", "space_group": "P4/mmm", "property": "magnetic ground state among collinear orders", "method": {"name": "r²SCAN", "program": "dft", "known_error": "On metals with no moment on V to Ni or in an f shell in our tests, it told rightly whether a magnet has a net moment or is an antiferromagnet in 4 of 7, gave moments to 7 of 18 that have no magnetic order, and made weak magnets' moments several times too large. Its competing phases and elements may have used any of our builds. Put on one zero, their energies agreed within 0.13 meV per atom in nine of ten, but about one magnetic run in fifty ended in another state."}, "notes": ["The moments are spins alone, and a site's is that within a sphere whose radius is about 0.4 of its atom's shortest bond.", "A label such as Ti1 counts that element's sites, in the structure's order.", "The values with spin–orbit coupling rest on a further run, with no atom moved and the spins started along c. All the others leave it out."], "caution": "Some of these results are doubtful; see the notes after them.", "values": {"magnetic_order": "antiferromagnetic", "kind_of_order_is_decided_in_this_method": true, "net_moment_μB_per_formula_unit": 0.0, "site_moments_μB": {"Ti1": [0.66, -0.66], "Ti2": [0.67, -0.67]}, "with_spin_orbit": {"sizes_of_spin_moments_μB": {"Ti": {"from": 0.03, "to": 0.67}}}, "without_it_on_the_same_k_points": {"sizes_of_spin_moments_μB": {"Ti": {"from": 0.03, "to": 0.67}}}, "list_of_orders": [{"order": "the ground state's order (spins opposed in none of the Ti1–Ti2 pairs at 3.06 Å, half of the Ti1–Ti1 pairs at 3.17 Å, half of the Ti2–Ti2 pairs at 3.17 Å and all at 9.25 Å)", "energy_meV_per_magnetic_atom": -9.4}, {"order": "spins opposed in none of the Ti1–Ti2 pairs at 3.06 Å, half of the Ti1–Ti1 pairs at 3.17 Å, half of the Ti2–Ti2 pairs at 3.17 Å and none at 9.25 Å", "energy_meV_per_magnetic_atom": -9.2}, {"order": "spins opposed in half of the Ti2–Ti2 pairs at 3.17 Å and none at 9.25 Å (0.5 μB on only 2/3 of the Ti)", "energy_meV_per_magnetic_atom": -2.2}, {"order": "no moments", "energy_meV_per_magnetic_atom": 0}, {"order": "spins opposed in all of the Ti1–Ti2 pairs at 3.06 Å, none of the Ti1–Ti1 pairs at 3.17 Å, none of the Ti2–Ti2 pairs at 3.17 Å and none at 9.25 Å (0.4 μB on Ti)", "energy_meV_per_magnetic_atom": 5.1}]}, "structure": {"cell": {"a": 3.181, "c": 15.409}, "sites": [["Ti", "1a", 0, 0, 0], ["Ti", "2g", 0, 0, 0.1991], ["Ti", "2g", 0, 0, 0.4031], ["W", "1d", 0.5, 0.5, 0.5], ["Zn", "2h", 0.5, 0.5, 0.0989], ["Zn", "2h", 0.5, 0.5, 0.3014]], "relaxed_in": "r²SCAN", "starting_structure": "a calculated one from the Alexandria database"}, "ground_state": {"method": "r²SCAN", "program": "dft", "energy_above_hull_meV_per_atom": 24}, "notes_on_the_results": {"notes": ["By their coarse meshes of k-points, the list's energies can be several meV off.", "Spins are parallel out to 3.07 Å, and opposed in half of the Ti1–Ti1 pairs at 3.18 Å and in half of the Ti2–Ti2 pairs at 3.18 Å. Only some starts reach its moments, and DFT often gives such a metal moments that the real one lacks, so this one's may not be real.", "This is the lowest state found from 15 collinear starts. The list's distances and energies, per magnetic atom, are from rougher runs with fewer k-points, on the structure relaxed from parallel spins. With the two compared states relaxed and with the full k-points, this state lies 14.0 meV per magnetic atom below the state without moments. The list leaves out further states, from −2.1 up. The atoms that count as magnetic here are 3/5 of the Ti.", "In its magnetic order, a distortion strains the crystal by up to 0.9%, which is averaged out in the structure that is given."]}}